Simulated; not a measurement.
{"formula": "Ni2MnGa", "space_group": "Fm-3m", "property": "relaxed structure and ground state", "method": {"name": "HSEsol", "program": "dft", "in_general": "The crystal is relaxed with density functional theory in a plane-wave PAW code, using HSEsol, a hybrid of PBEsol with a quarter of exact exchange at short range, with spin. DFT starts from a learned potential's guess (PET-MAD or PET-OMat) where that lies near the starting structure, and from the starting structure too where the guess goes far. A few collinear magnetic orders are tried wherever a moment survives, and the relaxation keeps the starting symmetry unless such an order lowers it. All this is at 0 K, for perfectly ordered crystals, without zero-point energy, spin–orbit coupling, a Hubbard U or long-range dispersion forces. Here r²SCAN relaxes each crystal first and searches its magnetic orders. HSEsol then relaxes it again on a coarser k-mesh, and its energy is corrected to the usual mesh by the change that r²SCAN shows between the two. In HSE06, where we tested it, that leaves an error of about 2 meV per atom in an insulator, and up to 20 in a metal. Where both functionals give a crystal no moments and a gap of over 0.15 eV, and r²SCAN shows that the coarser mesh displaces its structure, that is corrected in the same way.", "caveats": ["Elemental Ni's magnetic order and energy are in doubt, since its d orbitals have several states. In our tests in HSE06, a ferromagnet of lower symmetry lay 0.05 eV per atom below the cubic one that was compared.", "In a magnetic alloy or element, HSEsol has several states of the d orbitals, and one of lower symmetry may lie below this one. In our tests in HSE06 one did in four of eight such metals, by 0.04 to 0.21 eV per atom. Opposed spins can themselves lower the symmetry and reach such a state, so the difference between the two orders may be off by as much.", "HSEsol keeps HSE06's screening length, which HSE06's authors chose partly by its agreement with 13 solids' measured band gaps."]}, "notes": ["In a magnetic alloy or element, HSEsol has several states of the d orbitals, and one of lower symmetry may lie below this one. In our tests in HSE06 one did in four of eight such metals, by 0.04 to 0.21 eV per atom. Opposed spins can themselves lower the symmetry and reach such a state, so the difference between the two orders may be off by as much.", "HSEsol began from r²SCAN's result, and ran on a coarser k-mesh. Its energy is corrected to the usual mesh by the change that r²SCAN shows between the two, which in a metal leaves it uncertain by 5 to 20 meV per atom.", "Elemental Ni's magnetic order and energy are in doubt, since its d orbitals have several states. In our tests in HSE06, a ferromagnet of lower symmetry lay 0.05 eV per atom below the cubic one that was compared."], "structure": {"cell": {"a": 5.794}, "sites": [["Ni", "8c", 0.25, 0.25, 0.25], ["Mn", "4a", 0, 0, 0], ["Ga", "4b", 0.5, 0.5, 0.5]], "relaxed_in": "HSEsol", "starting_structure": "a calculated one from the Materials Project", "before_relaxation": {"space_group": "Fm-3m", "cell": {"a": 5.768}, "sites": [["Ni", "8c", 0.25, 0.25, 0.25], ["Mn", "4a", 0, 0, 0], ["Ga", "4b", 0.5, 0.5, 0.5]]}}, "values": {"volume_Å3_per_atom": 12.16, "density_g_per_cm3": 8.26, "formation_energy_eV_per_atom": -0.491, "band_gap_eV": 0.0, "magnetic_order": "ferromagnetic", "net_spin_moment_μB_per_formula_unit": 5.98, "largest_atomic_spin_moment_μB": 4.0}, "notes_on_the_results": {"notes": ["Relaxed Ni₂MnGa: space group Fm-3m, 4 atoms in the primitive cell, 12.16 Å³ per atom, 8.26 g/cm³", "Neighbours: Ni has 4 Mn at 2.51 Å, 4 Ga at 2.51 Å and 6 Ni at 2.90 Å. Mn has 8 Ni at 2.51 Å and 6 Ga at 2.90 Å. Ga has 8 Ni at 2.51 Å and 6 Mn at 2.90 Å.", "Formation energy: −0.491 eV per atom, from ferromagnetic fcc Ni (space group Fm-3m), antiferromagnetic δ-Mn (space group Im-3m, not its usual form) and α-Ga (space group Cmce).", "Magnetism: ferromagnetic, with a net moment of 5.98 μB per formula unit (μ₀M = 1.434 T). The moments within atomic spheres, whose radii are about 0.4 of each atom's shortest bond and so grow with it, are Ni 0.98, Mn 4.00 μB. r²SCAN searched the magnetic orders from six collinear starts, and its best with opposed spins was then relaxed in HSEsol too. In HSEsol that lies 84 meV per Ni or Mn atom above parallel spins, give or take 27 on these k-meshes. In r²SCAN itself, the best order with opposed spins lies 40 meV per Ni or Mn atom above parallel spins.", "r²SCAN had relaxed the crystal to 12.00 Å³ per atom.", "Band gap (HSEsol): none, so it is a metal."]}, "run_times": {"this_calculation": ["r²SCAN single point, 13 runs (spin-polarised): from 6 s (4 atoms, 9×9×9 k-mesh, light settings) to 53 s (8 atoms, 864 k-points) on 4 vCPUs, summing to 5.4 min.", "r²SCAN single point, 2 runs (16 atoms, spin-polarised): 20 s (256 k-points, light settings) and 56 s (432 k-points) on 16 vCPUs.", "r²SCAN relaxation (4 atoms, 9×9×9 k-mesh, spin-polarised, 4 steps): 34 s on 4 vCPUs (Intel Xeon).", "r²SCAN relaxation, 3 runs (spin-polarised): from 14 s (4 atoms, 16×16×16 k-mesh, 4 steps) to 91 s (16 atoms, 256 k-points, 5 steps) on 16 vCPUs, summing to 2.5 min.", "HSEsol single point, 4 runs (spin-polarised): from 96 s (4 atoms, 8×8×8 k-mesh) to 3.9 min (8 atoms, 256 k-points) on 16 vCPUs, summing to 10 min.", "HSEsol relaxation, 2 runs (spin-polarised): 2.4 min (4 atoms, 8×8×8 k-mesh, 4 steps) and 7.0 min (8 atoms, 256 k-points, 5 steps) on 16 vCPUs (AMD EPYC).", "Together these used 6.7 vCPU-hours."]}}